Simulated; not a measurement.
{"subject": "Segregation of S in place of Ni to the metastable form of the coincidence interface of Si-terminated NiSi2(111) with N-terminated TiN(111)", "series": ["Guests in place of Ni at the metastable form of the coincidence interface of Si-terminated NiSi2(111) with N-terminated TiN(111), in which the guest changes", "S in place of Ni at the interfaces of NiSi2 (fluorite), in which the other material or the faces that meet changes"], "method": "Plane-wave PAW r²SCAN, at a cutoff of 510 eV, with no spin–orbit coupling, zero-point energy or entropy. The periodic cell has 192 sites and one guest for every 0.88 nm² of the interface, 10.1 Å from its images. Its size is fixed, and its second interface, whose atoms are held, is 16.1 Å away across the NiSi2. The learned potential PET-MAD proposed forms at the interface from 54 starts. r²SCAN relaxed 6 of those forms, mostly the likeliest to be lowest. The perfect crystal, in a cell of 96 sites, was searched likewise. Throughout, the perfect crystal included, the guest replaces one Ni atom. It may prefer another sort of site, which isn't compared here. A guest beside a vacancy wasn't tried, and a large one may lie lower there. Nor was it tried on the sites of the TiN or inside that, where it may lie lower. Relaxations ran to 0.015 eV/Å, looser than the program's default, on 4 k-points with a Gaussian smearing of 0.25 eV. Each energy is a single point on 27 k-points, at a smearing of 0.15 eV, with a search for lower electronic states, extrapolated to no smearing. In those the program solves a few k-points and interpolates to the rest, which isn't its default, and the search's trials take a coarser mesh. The other cells' meshes are about as dense. The other methods are such single points on r²SCAN's lowest structures, scaled to their own volume of NiSi2: PBEsol (480 eV, lengths × 1.0007) and RPBE (480 eV, lengths × 1.0174). Neighbours are an element's atoms up to 1.25 times as far as its nearest. A segregation energy is a form's energy less that of the guest's lowest form in the perfect crystal, so a negative one means that the interface binds it. Whether the guest would dissolve or precipitate isn't tested.", "known_errors": "In our tests on 6 cases at interfaces, twice the area moved the lowest segregation energy by 0.04 eV on average (8% of the mean size, and at most 0.11 eV), and the change in the work of separation by 0.07 eV on average (8% of the mean size, and at most 0.18 eV). Harder searches on other potentials found a form over 0.05 eV lower, in the bulk or at the interface, in none of 20 random cases, and on the faces in 4 of 20. None of those tests had a compound wire or SiO2. ", "lab_check": "Too few measurements could be compared to pass or fail our segregation energies at interfaces. Against the only one, a loosely measured enthalpy at Al's interface with Al₂O₃, r²SCAN bound the guest too weakly, by 57% of the measured size.", "clean_interface": {"method": "r²SCAN", "surface_cells_of_wire_and_partner": [7, 12], "angle_between_their_shortest_lattice_vectors_deg": 10.9, "wire_strain_percent": 0, "partner_principal_strains_percent": [-2.8, -2.8], "wire_thickness_A": 16.1, "partner_thickness_A": 8.8, "wire_atoms_in_a_full_layer": 21, "wire_atoms_added_at_the_interface": 3, "wires_outer_layers": [{"atoms": 4, "spacing_from_the_partners_first_layer_A": 0.84}, {"atoms": 20, "spacing_from_the_partners_first_layer_A": 2.89}], "pairs_across_the_interface": {"Ni-N": {"shortest_A": 2.85}, "Ni-Ti": {"shortest_A": 3.93}, "Si-N": {"shortest_A": 1.74, "within_2.18_A": {"pairs_per_nm2": 18.2, "mean_A": 1.81}}, "Si-Ti": {"shortest_A": 2.69, "within_3.25_A": {"pairs_per_nm2": 15.9, "mean_A": 2.83}}}, "a_layer_of_the_wire": "It has 3 planes, over which its values are means. The outermost plane is 1.34 Å from the partner's first layer.", "parted_face": "The faces keep the interface's own arrangement or number of atoms, so they aren't both perfect.", "work_of_adhesion_against_a_perfect_face_J_m2": 2.2, "work_of_parting_one_layer_within_the_wire_J_m2": 2.13, "found_by": "learned potentials' searches over translations and the number of the wire's formula units, with the lowest forms relaxed in r²SCAN. The orientation and termination were chosen, and the interface was kept sharp."}, "doubts": ["Some of these results are doubtful; see the notes after them."], "in_the_perfect_crystal": [{"form": "in place of Ni", "r²SCAN": {"site_without_the_guest": {"neighbours": "8 Si at a mean 2.33 Å", "Voronoi_volume_A3": 11.0}, "guest_off_that_site_A": 0.98, "guest_to_neighbours_A": {"Si": [2.23, 2.23, 2.23, 2.23]}, "guest_Voronoi_volume_A3": 14.2, "largest_move_of_the_host_A": 0.33, "guest_Bader_charge_e": -1.75}}], "at_the_interface": [{"form": "in place of Ni, 1.5 Å from the plane", "such_places_per_nm2": 1.14, "r²SCAN": {"site_without_the_guest": {"neighbours": "7 Si at a mean 2.42 Å, 1 Ni at a mean 2.36 Å and 1 N at a mean 2.85 Å", "Voronoi_volume_A3": 12.3}, "guest_off_that_site_A": 0.75, "guest_to_neighbours_A": {"Ni": [2.19], "Si": [2.22, 2.33, 2.47], "N": [2.59, 3.18]}, "guest_Voronoi_volume_A3": 14.4, "largest_move_of_the_host_A": 0.86, "guest_Bader_charge_e": -1.16, "segregation_energy_eV": -3.4}}, {"form": "off its site, 1.7 Å from the plane, with one Ni site left empty 2.2 Å away", "such_places_per_nm2": 1.14, "r²SCAN": {"site_without_the_guest": {"neighbours": "4 Si at a mean 2.23 Å and 3 Ni at a mean 2.41 Å", "Voronoi_volume_A3": 12.0}, "guest_off_that_site_A": 2.19, "guest_to_neighbours_A": {"Si": [2.17, 2.19], "Ni": [2.21], "N": [2.65, 3.04]}, "guest_Voronoi_volume_A3": 15.3, "largest_move_of_the_host_A": 1.03, "guest_Bader_charge_e": -1.23, "segregation_energy_eV": -3.3}}, {"form": "in place of Ni, 2.1 Å from the plane (the roomiest site)", "such_places_per_nm2": 1.14, "r²SCAN": {"site_without_the_guest": {"neighbours": "6 Si at a mean 2.31 Å and 3 N at a mean 3.36 Å", "Voronoi_volume_A3": 13.1}, "guest_off_that_site_A": 0.59, "guest_to_neighbours_A": {"Si": [2.25, 2.26, 2.44, 2.46], "N": [2.83, 3.15, 3.18]}, "guest_Voronoi_volume_A3": 15.8, "largest_move_of_the_host_A": 0.41, "guest_Bader_charge_e": -1.38, "segregation_energy_eV": -3.21}}, {"form": "in place of Ni, 1.7 Å from the plane", "such_places_per_nm2": 1.14, "r²SCAN": {"site_without_the_guest": {"neighbours": "6 Si at a mean 2.30 Å, 1 Ni at a mean 2.45 Å and 3 N at a mean 3.37 Å", "Voronoi_volume_A3": 12.4}, "guest_off_that_site_A": 0.73, "guest_to_neighbours_A": {"Si": [2.21, 2.22, 2.37], "Ni": [2.27], "N": [2.69, 2.99, 3.07]}, "guest_Voronoi_volume_A3": 14.8, "largest_move_of_the_host_A": 0.6, "guest_Bader_charge_e": -1.33, "segregation_energy_eV": -3.19}}, {"form": "off its site, 1.9 Å from the plane, with one Ni site (the tightest) left empty 1.7 Å away", "such_places_per_nm2": 1.14, "r²SCAN": {"site_without_the_guest": {"neighbours": "7 Si at a mean 2.27 Å", "Voronoi_volume_A3": 11.3}, "guest_off_that_site_A": 1.69, "guest_to_neighbours_A": {"Si": [2.17, 2.35], "Ni": [2.37, 2.85], "N": [2.88, 3.3, 3.4]}, "guest_Voronoi_volume_A3": 16.7, "largest_move_of_the_host_A": 1.76, "guest_Bader_charge_e": -1.11, "segregation_energy_eV": -2.23}}], "lowest_form": {"segregation_energy_eV": {"r²SCAN": -3.4, "PBEsol": -3.08, "RPBE": -2.93}, "agreement": "The methods agree on the sign. In r²SCAN, PBEsol and RPBE the interface binds the guest. They span 0.47 eV, or 14% of the largest."}, "cohesion": {"method": "The cell is parted between its two materials by 13 Å of vacuum, with a dipole correction, and relaxed. The change in the work of separation is the guest's energy on the faces less that in its lowest form at the interface (Rice and Wang's measure), so a positive one strengthens it and a negative one embrittles it. This is ideal brittle parting, with no plasticity, and it matters only as far as the guest gathers there. r²SCAN relaxed 5 of the potential's forms on the faces. The two materials stay joined at the cell's second interface.", "lab_check": "This sort missed its lab check, of the sign of a guest's effect on adhesion. With the guest in the lowest form that counted on either face, r²SCAN (in some cases r²SCAN+rVV10) had the right sign in 12 of 13 cases where it lowers a measured adhesion, and in 6 of 11 where it raises one (3 of 11 before we found values on oxides' faces unsound, and stopped counting them). With the guest kept on the wire's face those were 9 of 13 and 9 of 11. Most of the measurements are loose, and a bare face can be far more reactive than a real one.", "doubts": ["Some of these results are doubtful; see the notes after them."], "with_the_guest_on_the_face_of_the_wire": {"form": "0.6 Å beyond the outermost plane of the face of NiSi2, with one Ni site left empty 2.6 Å away", "r²SCAN": {"site_without_the_guest": {"neighbours": "5 Si at a mean 2.30 Å and 3 Ni at a mean 2.57 Å"}, "guest_off_that_site_A": 2.6, "guest_to_neighbours_A": {"Si": [2.15, 2.18]}, "largest_move_of_the_host_A": 0.42, "guest_Bader_charge_e": -1.29, "change_in_work_function_eV": 0.02, "segregation_energy_eV": -5.58}, "change_in_work_of_separation_eV_per_guest": {"r²SCAN": -2.18, "PBEsol": -1.76, "RPBE": -1.9}, "at_this_coverage": {"r²SCAN": {"J_m2": -0.4, "percent_of_the_clean_work": -15.3}}, "agreement": "The methods agree on the sign. In r²SCAN, PBEsol and RPBE it lowers the work of this parting, which may not be the easiest. They span 0.42 eV, or 19% of the largest."}, "with_the_guest_on_the_face_of_the_other_material": "No form there counted, so there's no value, though that parting may be the easier one.", "notes_on_the_results": {"doubts": ["Relaxed again without the guest, the host of the form on the NiSi2 ends in another form, 1.36 eV below the clean parted cell in r²SCAN. The guest's energies there count from that host. If it takes that form only once the guest has gone, they're too high by as much.", "The clean NiSi2 parts more easily within itself, so this isn't where the joint would break, and its own atoms may also gain by staying on the other face.", "So its faces are metastable, and the value of a guest that disturbs them is unsure by up to about 1.4 eV."]}}, "structure": {"about": "The lowest form at the interface, relaxed in r²SCAN, in Å, from the guest outwards. The interface is normal to z.", "cell": [[9.52, 3.298, 0.0], [-7.616, 6.596, 0.0], [-0.098, -0.269, 24.873]], "atoms": "S 0.00 0.00 0.00; Ni 1.80 -1.00 -0.73; Si -1.33 0.93 -1.51; Si -1.42 -1.76 0.56; Si 0.31 2.40 0.47; N 1.04 -0.21 2.36; Si 2.20 -1.15 1.41; Si 0.88 -0.41 -2.95; Si 0.56 -2.69 -1.52; Si 2.61 0.95 -1.51; N -2.07 0.43 2.37; N -1.05 -2.19 2.22; Ni -3.20 -0.24 -0.77; N 0.00 2.59 2.17; Ti -0.38 0.97 3.33; Ni -1.38 3.19 -0.84; Si -3.45 -0.01 1.39; Si -3.17 1.98 -0.36; Ni 2.23 3.01 -0.69; Ni -1.36 -3.53 -0.76; Ti 0.50 -1.76 3.46; Ni -1.09 0.73 -3.73; N 2.03 -2.75 2.23; N 2.94 2.04 2.25; Si -3.27 -2.43 -1.40; N 3.69 -0.53 2.24; Si -3.11 -0.35 -3.02; Ti 2.47 0.53 3.54; Ti -2.28 -1.22 3.51; Si 4.08 1.03 1.31; Ni 2.39 -3.65 -0.70; Ni 4.38 -0.13 -0.64; Si -1.22 3.04 -3.06; Si 0.51 4.24 -1.45; Ni 0.67 -2.57 -3.88; N -0.70 -0.64 4.67; Ni 2.64 0.83 -3.89; N -3.98 -1.60 2.16; Ti 1.60 3.22 3.25; Si -1.27 -3.59 -3.02; Si 2.54 3.00 -2.96; Si -1.22 -1.44 -4.56; Si 4.23 -2.30 -1.37; N -3.02 3.21 2.37; Si 0.73 1.90 -4.57; N 1.21 1.61 4.63; Ti -3.16 1.60 3.62; Ti -1.32 3.76 3.25; N -4.68 1.09 2.22; Ti -1.33 -3.96 3.27; N 2.16 -1.17 4.73; N -1.58 2.13 4.66; Si 2.54 -3.66 -2.99; Si 4.48 -0.23 -2.95; Si -4.43 2.69 1.46; Si 2.57 -1.40 -4.59; Si -5.26 0.71 -1.33; Ti 3.50 -2.22 3.63; Ni -3.13 -2.52 -3.83; Ni 0.70 4.11 -3.84; Si -3.10 1.87 -4.44; N 0.24 -3.38 4.67; N -3.55 -0.08 4.75; Ti 0.89 -0.08 5.90; N -2.58 -2.86 4.67; Si -1.17 0.77 -6.06; Ti -1.96 0.46 5.95; N 0.29 4.32 4.56; Ti -5.15 -0.57 3.55; Ni 4.43 -2.47 -3.76; N 4.11 1.03 4.69; Ni -5.03 0.74 -3.77; Ti 5.40 -0.11 3.44; Ti -0.04 2.68 5.84; Si 6.30 -1.25 0.32; Ti -1.02 -2.29 5.94; Si 0.69 -2.53 -6.15; Si 4.52 1.89 -4.60; Si 2.61 0.79 -6.16; Ti 1.86 -2.82 5.96; Ti 2.81 2.17 5.89; N 6.54 -1.19 2.10; Ti 3.79 -0.62 5.93; N -4.50 2.70 4.75; N 5.10 -1.73 4.68; Ni -1.22 -1.42 -6.89; Ni 0.70 1.88 -6.91; N -0.36 1.06 7.12; Ti -3.85 -1.71 5.95; Si -3.12 -2.52 -6.13; Ti -2.85 3.22 5.94; Ti -6.14 2.14 3.48; N 0.53 -1.71 7.16; Si 0.70 4.08 -6.13; Si -7.28 1.78 0.34; N 2.49 0.49 7.07; Ni 2.58 -1.41 -6.92; N -2.27 -1.19 7.20; Ni -3.10 1.87 -6.74; Si 0.67 -0.32 -7.67; Ti -4.80 1.06 5.96; Si -5.03 0.76 -6.09; Si 4.47 -2.50 -6.08; Si 6.37 -1.41 -4.55; N -6.42 0.51 4.67; N 1.57 3.28 7.14; N -7.56 1.63 2.11; N -3.21 1.58 7.19; N -1.27 3.78 7.18; Si -3.11 -0.30 -7.63; N 3.44 -2.28 7.15; Si -1.23 2.96 -7.62; N -1.31 -3.92 7.22; Ti -0.73 -0.52 8.44; Ni 4.51 1.87 -6.94; Si -6.91 1.86 -4.59; Ti 1.32 1.63 8.29; Si -1.21 -3.63 -7.65; Si 2.61 2.98 -7.68; Ti 2.08 -1.09 8.31; N -5.10 -0.62 7.15; Ti -1.57 2.16 8.42; Si 4.50 -0.33 -7.66; Ti 6.63 -1.19 5.91; N 5.39 -0.13 7.16; Ti 0.29 -3.29 8.50; Ti -3.53 -0.13 8.44; Ti 4.07 0.91 8.30; Ti -2.65 -2.84 8.50; Si -1.23 -1.41 -9.22; Si 0.71 1.87 -9.23; Ni 6.40 -1.43 -6.88; Ti 0.33 4.29 8.47; N 0.89 0.07 9.47; Si -4.99 2.96 -7.62; N -6.09 2.15 7.20; Si 2.59 -1.42 -9.23; Ti -7.64 1.59 5.91; Si -3.11 1.87 -9.11; N -1.05 -2.18 9.54; N -2.01 0.58 9.69; N 0.09 2.60 9.60; Ti -4.54 2.71 8.43; Ni -6.91 1.87 -6.92; Ti 4.99 -1.80 8.44; Ni 0.65 -0.32 -9.99; N 2.93 2.09 9.47; N 1.87 -2.65 9.64; N 3.67 -0.70 9.48; Ni -1.24 2.92 -9.92; Ni -3.13 -0.28 -9.93; Si 4.50 1.86 -9.24; Ti -6.29 0.48 8.45; N -3.99 -1.78 9.63; N -2.94 3.13 9.69; Ni -1.21 -3.62 -9.98; Ni 2.63 2.99 -9.99; N -4.69 1.05 9.70; Si 0.58 1.30 10.77; Si -1.24 0.75 -10.83; Ni 4.52 -0.37 -9.98; Si 0.76 -2.53 -10.68; Si 2.60 0.76 -10.70; Si -3.21 1.59 10.57; Si 2.77 -1.58 10.78; Si 6.41 -1.45 -9.21; Si -3.14 -2.48 -10.68; Si 0.67 4.02 -10.67; Si -1.22 -1.83 11.21; Ni -4.96 2.96 -9.91; N 6.59 -1.26 9.53; Si 4.14 1.75 10.77; Si -6.90 1.88 -9.23; Ni -1.37 0.45 11.75; Si -5.01 0.80 -10.82; Si 4.54 -2.56 -10.82; Ni 2.51 0.49 11.97; N -7.57 1.59 9.53; Ni 0.67 -2.87 11.99; Si 0.72 -0.38 -12.37; Ni 0.52 3.76 12.01; Si -1.22 2.87 -12.28; Si -3.18 -0.29 -12.28; Ni -3.19 -2.72 11.99; Ni -5.13 0.56 11.75; Si -1.20 -3.64 -12.31; Ni 4.48 -2.84 11.75; Si 2.56 2.96 -12.36; Si 6.37 -1.58 11.21; Si 4.53 -0.31 -12.36; Si -7.17 1.57 11.21; Si -4.93 2.98 -12.28"}, "notes_on_the_results": {"doubts": ["The clean interface is only metastable. "]}, "run_times": ["relaxations with the learned potential PET-MAD, which propose the guest's sites, 3 runs (96 to 192 atoms): 116 to 1,296 s each on 16 vCPUs (AMD EPYC, Intel Xeon).", "r²SCAN relaxation, 18 runs (96 to 192 atoms): 94 to 831 s each on 8 vCPUs (AMD EPYC, Intel Xeon).", "r²SCAN single point, with a search for lower electronic states, in the DFT code, 2 runs (96 atoms): 442 to 858 s each on 8 vCPUs (AMD EPYC, Intel Xeon).", "PBEsol stresses of the perfect crystal, for its lattice, in the DFT code (3 atoms): 6 s on 16 vCPUs (AMD EPYC).", "PBEsol single point, with a search for lower electronic states, in the DFT code, 2 runs (96 atoms): 231 to 354 s each on 8 vCPUs (AMD EPYC, Intel Xeon).", "RPBE stresses of the perfect crystal, for its lattice, in the DFT code (3 atoms): 6 s on 16 vCPUs (AMD EPYC).", "RPBE single point, with a search for lower electronic states, in the DFT code, 2 runs (96 atoms): 277 to 328 s each on 8 vCPUs (AMD EPYC).", "r²SCAN single point, with a search for lower electronic states, in the DFT code, 10 runs (192 atoms): 654 to 2,344 s each on 16 vCPUs (AMD EPYC, Intel Xeon, Intel Xeon 6975P-C).", "PBEsol single point, with a search for lower electronic states, in the DFT code, 6 runs (192 atoms): 371 to 2,016 s each on 16 vCPUs (AMD EPYC, Intel Xeon).", "RPBE single point, with a search for lower electronic states, in the DFT code, 6 runs (192 atoms): 628 to 2,690 s each on 16 vCPUs (AMD EPYC, Intel Xeon).", "r²SCAN relaxation, 10 runs (192 atoms): 226 to 1,355 s each on 16 vCPUs (AMD EPYC, Intel Xeon, Intel Xeon 6975P-C)."]}